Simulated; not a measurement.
{"formula": "YB3O6", "space_group": "Ibam", "property": "point defect", "of": {"defect": "C on O's site", "site": ["O", "16k", 0.1529, 0.3997, 0.1519]}, "method": {"name": "r²SCAN supercell at one k-point, searched from several starting structures in PBEsol, corrected for its size, and set against HSE06's band edges", "program": "VASP 6.6.1, with our DFT code for the band edges and the permittivity, and pydefect 0.10.1 for the correction", "known_error": "Twenty-four acceptors' levels were 0.26 eV from measured ones on average, and mostly too deep; formation energies were 0.5 eV off for Schottky and Frenkel pairs, nearly all in halides, and a like calculation of neutral oxygen vacancies was 0.8 eV off."}, "notes": ["The remaining notes are on the crystal's structure and ground state.", "The gap in r²SCAN is typically 20 to 30% too narrow, by our tests."], "caution": "Some of these results are doubtful; see the notes after them.", "values": {"stable_charges": null, "transition_levels": null, "formation_energy_with_fermi_level_at_valence_band_top_eV": null, "formation_energy_with_fermi_level_in_mid_gap_eV": null}, "structure": {"cell": {"a": 6.062, "b": 8.327, "c": 7.759}, "sites": [["Y", "4a", 0, 0, 0.25], ["B", "4b", 0.5, 0, 0.25], ["B", "8j", 0.1199, 0.3142, 0], ["O", "8j", 0.0664, 0.1588, 0], ["O", "16k", 0.1529, 0.3997, 0.1519]], "relaxed_in": "r²SCAN", "starting_structure": "a calculated one from the Materials Project"}, "ground_state": {"method": "r²SCAN", "program": "our DFT code", "energy_above_hull_meV_per_atom": 0, "magnetic_order": "none"}, "notes_on_the_results": {"notes": ["Charges from +4 to −2 were calculated, in a supercell of 80 atoms whose images lie 9.8 Å apart. There, at one mean-value k-point, away from Γ, VASP relaxed 25 defect structures with PBEsol, and then, with r²SCAN, the best at each charge that the defect held. A relaxation stops, often at its first step in the second functional, once it is predicted to gain under 4 meV more in the first or 8 meV in the second, and that gain is counted. One that runs out of steps may have up to 50 meV left. The size correction (after Kumagai and Oba) uses a static permittivity of 7.4 to 8.9 by axis. Of three sites it is on the one that is lowest at a charge of −2, by 0.01 and 0.10 eV in PBEsol. Its other charges were started only there, and on another site its levels may differ.", "The band edges are HSE06's, by our DFT code, 6.9 eV apart. Aligned by the mean electrostatic potential, HSE06's valence-band top lies 0.90 eV below r²SCAN's, and its conduction-band bottom 0.40 eV above r²SCAN's, whose gap is 5.63 eV with the supercell's settings. Unless it is said below, a deep level stays put while those edges move, so its depth changes by that edge's shift.", "The defect's levels aren't settled, since at a charge of +4 and +3 the whole cell rearranged. Started from the same rearrangement, the perfect supercell gains nothing that matters in PBEsol, so the rearrangement is the defect's own, and reaches too far for this cell.", "The study goes on without counting those runs of the defect, so none of the numbers below is settled. That leaves no calculated state at a charge of +3, though one there may be stable. It may lie far lower, so any formation energy below may be far too high, and any charge beyond those that were calculated is a guess. As the Fermi level rises through the gap, the defect's charge goes from +4 to +2, then +1, then 0, then −1, then −2. (+4/+2) isn't settled: at a charge of +3, a state that holds its electron may be missing. Whatever that state's energy, the charges +4 and +2 cross 1.38 eV above the valence-band top and 5.55 eV below the conduction-band bottom. The charge of +2 may not be stable at all, since the state at a charge of +3 may lie lower. (+2/+1) lies 2.13 eV above the valence-band top and 4.80 eV below the conduction-band bottom. (+1/0) lies 2.36 eV above the valence-band top and 4.57 eV below the conduction-band bottom. (0/−1) lies 3.27 eV above the valence-band top and 3.66 eV below the conduction-band bottom. (−1/−2) lies 4.77 eV above the valence-band top and 2.16 eV below the conduction-band bottom.", "At a charge of −2, it has 2 B at 1.47 to 1.53 Å, where O had 2 B at 1.39 to 1.46 Å, and lies 0.6 Å off the site. At a charge of −1, with one unpaired electron and 64% of the atoms' spin on one C, it has 2 B at 1.47 to 1.54 Å, where O had 2 B at 1.39 to 1.46 Å. At a charge of 0, it has 2 B at 1.47 to 1.55 Å, where O had 2 B at 1.39 to 1.46 Å. At a charge of +1, with one unpaired electron and 49% of the atoms' spin on one C, it has 1 O at 1.40 Å and 2 B at 1.52 Å, where O had 2 B at 1.39 to 1.46 Å (of which 1 B is now 3.98 Å away), and lies 2.1 Å off the site. At a charge of +2, it has 1 O at 1.34 Å and 1 B at 1.55 Å, where O had 2 B at 1.39 to 1.46 Å (of which 1 B is now 3.13 Å away), and lies 1.3 Å off the site.", "Formation energy, not settled: 4.00 eV with the Fermi level in mid-gap (−3.06 eV at the valence-band top and −1.62 eV at the conduction-band bottom), under the conditions of growth that favour the defect most, with chemical potentials, counted from the elements at 0 K, of 0.00 eV for C and −4.14 eV for O, in equilibrium with elemental C, solid YBO₃ from the Materials Project, solid YB₅O₉ from the Materials Project and solid B₆O from the Materials Project. Where the energy is below zero, the defect would form until it had moved the Fermi level.", "At a charge of 0 the defect can capture an electron from the conduction-band bottom, which frees 3.66 eV. Its luminescence isn't settled, since its levels aren't, so these numbers are only for information. The atoms then move, by 5.5 amu^½ Å in mass-weighted distance, and give 1.37 eV to phonons, so the emission peaks at 2.30 eV. Of that relaxation, 0.44 eV is the correction for the cell's size, mostly for the ions' polarisation beyond it. The motion and its forces are only those within the cell. By the forces that set off that motion, the phonons' mean energy is 89 meV, and so the Huang–Rhys factor is 15. That makes the band 0.82 eV wide at half its height in the cold, and 0.85 eV at 300 K. The two states' parabolas cross 0.97 eV up, which is the classical barrier to capture without light. Any error in HSE06's gap passes into these energies.", "At a charge of +4 at least one starting structure didn't settle, or rearranged the whole cell, and is left out.", "These further numbers aren't settled. States at a charge of +4 and +3 aren't counted, since the whole cell rearranged. If they are counted, then by r²SCAN's own states, at +4, +3, +2, +1, 0, −1 and −2, (+4/+3) lies 2.16 eV above the valence-band top, and (+3/+1) lies 2.35 eV above the valence-band top.", "No charge more positive than +4 was calculated, though it may reach one, so a level may be missing, and the formation energy too high. At a charge of +1 it has moved so far that it is really an interstitial beside a vacancy. Only the nearest neighbours are listed, so longer bonds may be left out.", "Another form of this crystal is 1 meV per atom lower, so this one may be unstable to a distortion that this supercell can't hold.", "The remaining notes are on the crystal's structure and ground state.", "The crystal's relaxation began in space group C2/c with 20 atoms in the primitive cell, and ended within 0.03 Å of the higher symmetry of space group Ibam."]}, "run_times": {"this_property": ["Our DFT code, r²SCAN single point (20 atoms, 45 k-points): 13 s on 4 vCPUs (Intel Xeon).", "Our DFT code, r²SCAN single point (20 atoms, 6×6×6 k-mesh): 7 s on 16 vCPUs (AMD EPYC).", "Our DFT code, HSE06 single point with band energies (20 atoms, 3×3×3 k-mesh, bands at 1 k-point): 21 s on 16 vCPUs (AMD EPYC).", "Our DFT code, r²SCAN single point with band energies (20 atoms, 100 k-points, bands at 4 k-points): 10 s on 4 vCPUs (Intel Xeon).", "Our DFT code, r²SCAN DFPT Γ-point phonons, permittivity and Born charges with their ground state (20 atoms, 45 k-points, further k-points of its own for the field's response): 19 s on 16 vCPUs (AMD EPYC).", "pydefect, finite-size charge corrections, 32 runs: 2 to 3 s each on 4 vCPUs, summing to 86 s.", "Its runs, timed or not, include those on the perfect crystal, and any on an element, but not those behind its hull of competing phases."]}}